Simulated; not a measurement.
{"material": "amorphous Nd₀.₇Hf₀.₃O₁.₆₅ on GaN", "family": "amorphous insulators on GaN and silicon carbide", "design": {"channel": "GaN", "host": "Nd", "guest": "Hf", "share": 0.3, "nitrogen": 0}, "what": "one periodic stack of amorphous Nd₀.₇Hf₀.₃O₁.₆₅ and GaN(0001), with two interfaces", "formula": "Ga120Hf11Nd26H18N120O70", "method": "Quenched from the melt with the learned potential PET-MAD, and partly relaxed in r²SCAN (our DFT code) with the channel's inner planes held. The barriers use this stack's line-up, HSE06 edges for the channel, and dielectric-dependent PBE0 edges for the vibrating glass. The channel is two mirrored halves, whose backs are capped with hydrogen and face each other across a gap.", "check_against_measurements": {"summary": "Barriers for holes were compared with 18 photoemission values from three groups, mostly of simple oxides on GaN. A change of insulator within one group's values was 0.63 eV off, against 1.03 eV for predicting no change, but among the metal oxides alone it was hardly better than predicting no change. Barriers for electrons failed the same check (1.6 eV off, no better than no change), and oxynitrides, the interface's own dipole and the other properties are unchecked.", "properties": {"barrier for holes": {"bar": "missed, with an error in a change of 0.63 eV, where 0.5 was allowed and predicting no change gives 1.03", "least_change_taken_as_resolved": "0.65 eV"}}, "failed": {"barrier for electrons": "an error in a change of 1.63 eV, against a bar of 0.50 and 1.60 for predicting no change"}}, "known_limit": "Against 12 measured cases on GaN and SiC, ten of this method's conduction edges were within about 0.8 eV, as often high as low. MgO's was about 3 eV too low, and that of an oxide of Al and Ti 1.5 eV too high. So a change in the barrier for electrons between insulators was no better than predicting none. Where our DFT code holds a lanthanide's 4f shell in the core, it uses pslibrary's PAW files with an added f projector. That projector was set by agreement with VASP, so a repeat in VASP isn't wholly independent.", "caveats": ["The learned potential treated Nd as La. DFT has Nd with its 4f shell in the core, so the edges leave out any 4f levels.", "By our own rule, a cell is partly crystallised if its cations' strongest Bragg peak is over half a perfect crystal's. Glassy ones have 0.15 to 0.4 of it, and some lie between.", "The hybrid's gaps of these glasses can miss those of real films by about 2 eV either way. Silica's is 9.9 eV against a measured 8.9 (Afanas'ev and Stesmans, 2000), and MgO's barriers on GaN are 2.3 eV for holes and 0.1 for electrons, against a measured 1.2 and 2.8 (Supardan and colleagues, 2019)."], "quench_ps": 13.8, "partly_crystallised": false, "strongest_bragg_peak_of_the_cations": 0.218, "barriers_ev": {"electrons": 1.978, "holes": 0.284}, "r2scan_gap_at_one_k_point_ev": 2.093, "largest_force_left_ev_angstrom": 0.344, "structure_from_learned_potential": {"lattice_angstrom": [[9.567, 5.524, 0.0], [-9.567, 5.524, 0.0], [0.0, 0.0, 46.886]], "sites_fractional": [["Ga", 0.0001, 0.497, 0.6015], ["Ga", 0.1715, 0.8292, 0.6009], ["Ga", 0.9963, 0.9875, 0.6008], ["Ga", 0.1647, 0.3326, 0.5995], ["Ga", 0.3433, 0.667, 0.598], ["Ga", 0.3287, 0.1656, 0.6011], ["Ga", 0.4959, 0.4969, 0.5892], ["Ga", 0.6662, 0.8328, 0.5876], ["Ga", 0.5054, 0.0028, 0.5987], ["Ga", 0.6697, 0.3296, 0.5982], ["Ga", 0.8265, 0.6577, 0.5978], ["Ga", 0.8371, 0.1632, 0.6005], ["N", 0.1712, 0.6626, 0.5864], ["N", 0.335, 0.0013, 0.5864], ["N", 0.1611, 0.161, 0.5862], ["N", 0.33, 0.496, 0.583], ["N", 0.5007, 0.8358, 0.5827], ["N", 0.4992, 0.3301, 0.5853], ["N", 0.6641, 0.6639, 0.5824], ["N", 0.8367, 0.9973, 0.5845], ["N", 0.6719, 0.1651, 0.5846], ["N", 0.8349, 0.4965, 0.5848], ["N", 0.9995, 0.8242, 0.5858], ["N", 0.9989, 0.3317, 0.5855], ["Ga", 0.1659, 0.6658, 0.5441], ["Ga", 0.3329, 0.9999, 0.5441], ["Ga", 0.1662, 0.166, 0.5441], ["Ga", 0.33, 0.4991, 0.5415], ["Ga", 0.4971, 0.8338, 0.5412], ["Ga", 0.4997, 0.3296, 0.5424], ["Ga", 0.6683, 0.6659, 0.5402], ["Ga", 0.8377, 0.0039, 0.5422], ["Ga", 0.6678, 0.166, 0.5433], ["Ga", 0.8346, 0.4991, 0.5433], ["Ga", 0.001, 0.8329, 0.5439], ["Ga", 0.9996, 0.3339, 0.5439], ["N", 0.0, 0.5, 0.5294], ["N", 0.1667, 0.8333, 0.5294], ["N", 0.0, 0.0, 0.5294], ["N", 0.1667, 0.3333, 0.5294], ["N", 0.3333, 0.6667, 0.5294], ["N", 0.3333, 0.1667, 0.5294], ["N", 0.5, 0.5, 0.5294], ["N", 0.6667, 0.8333, 0.5294], ["N", 0.5, 0.0, 0.5294], ["N", 0.6667, 0.3333, 0.5294], ["N", 0.8333, 0.6667, 0.5294], ["N", 0.8333, 0.1667, 0.5294], ["Ga", 0.0, 0.5, 0.4876], ["Ga", 0.1667, 0.8333, 0.4876], ["Ga", 0.0, 0.0, 0.4876], ["Ga", 0.1667, 0.3333, 0.4876], ["Ga", 0.3333, 0.6667, 0.4876], ["Ga", 0.3333, 0.1667, 0.4876], ["Ga", 0.5, 0.5, 0.4876], ["Ga", 0.6667, 0.8333, 0.4876], ["Ga", 0.5, 0.0, 0.4876], ["Ga", 0.6667, 0.3333, 0.4876], ["Ga", 0.8333, 0.6667, 0.4876], ["Ga", 0.8333, 0.1667, 0.4876], ["N", 0.1667, 0.6667, 0.474], ["N", 0.3333, 1.0, 0.474], ["N", 0.1667, 0.1667, 0.474], ["N", 0.3333, 0.5, 0.474], ["N", 0.5, 0.8333, 0.474], ["N", 0.5, 0.3333, 0.474], ["N", 0.6667, 0.6667, 0.474], ["N", 0.8333, 1.0, 0.474], ["N", 0.6667, 0.1667, 0.474], ["N", 0.8333, 0.5, 0.474], ["N", 0.0, 0.8333, 0.474], ["N", 1.0, 0.3333, 0.474], ["Ga", 0.1667, 0.6667, 0.4322], ["Ga", 0.3333, 1.0, 0.4322], ["Ga", 0.1667, 0.1667, 0.4322], ["Ga", 0.3333, 0.5, 0.4322], ["Ga", 0.5, 0.8333, 0.4322], ["Ga", 0.5, 0.3333, 0.4322], ["Ga", 0.6667, 0.6667, 0.4322], ["Ga", 0.8333, 1.0, 0.4322], ["Ga", 0.6667, 0.1667, 0.4322], ["Ga", 0.8333, 0.5, 0.4322], ["Ga", 0.0, 0.8333, 0.4322], ["Ga", 1.0, 0.3333, 0.4322], ["N", 0.0, 0.5, 0.4186], ["N", 0.1667, 0.8333, 0.4186], ["N", 0.0, 0.0, 0.4186], ["N", 0.1667, 0.3333, 0.4186], ["N", 0.3333, 0.6667, 0.4186], ["N", 0.3333, 0.1667, 0.4186], ["N", 0.5, 0.5, 0.4186], ["N", 0.6667, 0.8333, 0.4186], ["N", 0.5, 0.0, 0.4186], ["N", 0.6667, 0.3333, 0.4186], ["N", 0.8333, 0.6667, 0.4186], ["N", 0.8333, 0.1667, 0.4186], ["Ga", 0.0, 0.5, 0.3769], ["Ga", 0.1667, 0.8333, 0.3769], ["Ga", 0.0, 0.0, 0.3769], ["Ga", 0.1667, 0.3333, 0.3769], ["Ga", 0.3333, 0.6667, 0.3769], ["Ga", 0.3333, 0.1667, 0.3769], ["Ga", 0.5, 0.5, 0.3769], ["Ga", 0.6667, 0.8333, 0.3769], ["Ga", 0.5, 0.0, 0.3769], ["Ga", 0.6667, 0.3333, 0.3769], ["Ga", 0.8333, 0.6667, 0.3769], ["Ga", 0.8333, 0.1667, 0.3769], ["N", 0.1667, 0.6667, 0.3632], ["N", 0.3333, 1.0, 0.3632], ["N", 0.1667, 0.1667, 0.3632], ["N", 0.3333, 0.5, 0.3632], ["N", 0.5, 0.8333, 0.3632], ["N", 0.5, 0.3333, 0.3632], ["N", 0.6667, 0.6667, 0.3632], ["N", 0.8333, 1.0, 0.3632], ["N", 0.6667, 0.1667, 0.3632], ["N", 0.8333, 0.5, 0.3632], ["N", 0.0, 0.8333, 0.3632], ["N", 1.0, 0.3333, 0.3632], ["H", 0.3333, 1.0, 0.3414], ["H", 0.1667, 0.1667, 0.3414], ["H", 0.3333, 0.5, 0.3414], ["H", 0.5, 0.8333, 0.3414], ["H", 0.6667, 0.6667, 0.3414], ["H", 0.6667, 0.1667, 0.3414], ["H", 0.8333, 0.5, 0.3414], ["H", 0.0, 0.8333, 0.3414], ["H", 1.0, 0.3333, 0.3414], ["Ga", 0.9996, 0.5019, 0.999], ["Ga", 0.1669, 0.8306, 0.9976], ["Ga", 0.003, 0.9993, 0.9995], ["Ga", 0.1668, 0.3341, 0.0077], ["Ga", 0.3336, 0.6696, 0.9997], ["Ga", 0.3352, 0.1712, 0.9999], ["Ga", 0.5, 0.5035, 0.9999], ["Ga", 0.6697, 0.834, 0.0028], ["Ga", 0.4981, 0.9997, 0.009], ["Ga", 0.6642, 0.3349, 0.9996], ["Ga", 0.8355, 0.6728, 0.0008], ["Ga", 0.8317, 0.1607, 0.9979], ["N", 0.1658, 0.6652, 0.0132], ["N", 0.3306, 0.0007, 0.0138], ["N", 0.1674, 0.1674, 0.0144], ["N", 0.3323, 0.5031, 0.0145], ["N", 0.4996, 0.8331, 0.0151], ["N", 0.5009, 0.3369, 0.0137], ["N", 0.6665, 0.6652, 0.0149], ["N", 0.8379, 0.0017, 0.0143], ["N", 0.6673, 0.1687, 0.0134], ["N", 0.8329, 0.5002, 0.0131], ["N", 0.0053, 0.8348, 0.0139], ["N", 0.9967, 0.3325, 0.0123], ["Ga", 0.1663, 0.6668, 0.0549], ["Ga", 0.3302, 0.9995, 0.0561], ["Ga", 0.1664, 0.1648, 0.0563], ["Ga", 0.335, 0.502, 0.0564], ["Ga", 0.4999, 0.8314, 0.0569], ["Ga", 0.5005, 0.3342, 0.0553], ["Ga", 0.667, 0.6658, 0.056], ["Ga", 0.8348, 0.0006, 0.0555], ["Ga", 0.669, 0.1693, 0.056], ["Ga", 0.8335, 0.5006, 0.055], ["Ga", 0.0008, 0.8333, 0.0552], ["Ga", 0.9978, 0.3335, 0.0556], ["N", 0.0, 0.5, 0.069], ["N", 0.1667, 0.8333, 0.069], ["N", 0.0, 0.0, 0.069], ["N", 0.1667, 0.3333, 0.069], ["N", 0.3333, 0.6667, 0.069], ["N", 0.3333, 0.1667, 0.069], ["N", 0.5, 0.5, 0.069], ["N", 0.6667, 0.8333, 0.069], ["N", 0.5, 0.0, 0.069], ["N", 0.6667, 0.3333, 0.069], ["N", 0.8333, 0.6667, 0.069], ["N", 0.8333, 0.1667, 0.069], ["Ga", 0.0, 0.5, 0.1108], ["Ga", 0.1667, 0.8333, 0.1108], ["Ga", 0.0, 0.0, 0.1108], ["Ga", 0.1667, 0.3333, 0.1108], ["Ga", 0.3333, 0.6667, 0.1108], ["Ga", 0.3333, 0.1667, 0.1108], ["Ga", 0.5, 0.5, 0.1108], ["Ga", 0.6667, 0.8333, 0.1108], ["Ga", 0.5, 0.0, 0.1108], ["Ga", 0.6667, 0.3333, 0.1108], ["Ga", 0.8333, 0.6667, 0.1108], ["Ga", 0.8333, 0.1667, 0.1108], ["N", 0.1667, 0.6667, 0.1244], ["N", 0.3333, 1.0, 0.1244], ["N", 0.1667, 0.1667, 0.1244], ["N", 0.3333, 0.5, 0.1244], ["N", 0.5, 0.8333, 0.1244], ["N", 0.5, 0.3333, 0.1244], ["N", 0.6667, 0.6667, 0.1244], ["N", 0.8333, 1.0, 0.1244], ["N", 0.6667, 0.1667, 0.1244], ["N", 0.8333, 0.5, 0.1244], ["N", 0.0, 0.8333, 0.1244], ["N", 1.0, 0.3333, 0.1244], ["Ga", 0.1667, 0.6667, 0.1662], ["Ga", 0.3333, 1.0, 0.1662], ["Ga", 0.1667, 0.1667, 0.1662], ["Ga", 0.3333, 0.5, 0.1662], ["Ga", 0.5, 0.8333, 0.1662], ["Ga", 0.5, 0.3333, 0.1662], ["Ga", 0.6667, 0.6667, 0.1662], ["Ga", 0.8333, 1.0, 0.1662], ["Ga", 0.6667, 0.1667, 0.1662], ["Ga", 0.8333, 0.5, 0.1662], ["Ga", 0.0, 0.8333, 0.1662], ["Ga", 1.0, 0.3333, 0.1662], ["N", 0.0, 0.5, 0.1798], ["N", 0.1667, 0.8333, 0.1798], ["N", 0.0, 0.0, 0.1798], ["N", 0.1667, 0.3333, 0.1798], ["N", 0.3333, 0.6667, 0.1798], ["N", 0.3333, 0.1667, 0.1798], ["N", 0.5, 0.5, 0.1798], ["N", 0.6667, 0.8333, 0.1798], ["N", 0.5, 0.0, 0.1798], ["N", 0.6667, 0.3333, 0.1798], ["N", 0.8333, 0.6667, 0.1798], ["N", 0.8333, 0.1667, 0.1798], ["Ga", 0.0, 0.5, 0.2216], ["Ga", 0.1667, 0.8333, 0.2216], ["Ga", 0.0, 0.0, 0.2216], ["Ga", 0.1667, 0.3333, 0.2216], ["Ga", 0.3333, 0.6667, 0.2216], ["Ga", 0.3333, 0.1667, 0.2216], ["Ga", 0.5, 0.5, 0.2216], ["Ga", 0.6667, 0.8333, 0.2216], ["Ga", 0.5, 0.0, 0.2216], ["Ga", 0.6667, 0.3333, 0.2216], ["Ga", 0.8333, 0.6667, 0.2216], ["Ga", 0.8333, 0.1667, 0.2216], ["N", 0.1667, 0.6667, 0.2352], ["N", 0.3333, 1.0, 0.2352], ["N", 0.1667, 0.1667, 0.2352], ["N", 0.3333, 0.5, 0.2352], ["N", 0.5, 0.8333, 0.2352], ["N", 0.5, 0.3333, 0.2352], ["N", 0.6667, 0.6667, 0.2352], ["N", 0.8333, 1.0, 0.2352], ["N", 0.6667, 0.1667, 0.2352], ["N", 0.8333, 0.5, 0.2352], ["N", 0.0, 0.8333, 0.2352], ["N", 1.0, 0.3333, 0.2352], ["H", 0.3333, 1.0, 0.257], ["H", 0.1667, 0.1667, 0.257], ["H", 0.3333, 0.5, 0.257], ["H", 0.5, 0.8333, 0.257], ["H", 0.6667, 0.6667, 0.257], ["H", 0.6667, 0.1667, 0.257], ["H", 0.8333, 0.5, 0.257], ["H", 0.0, 0.8333, 0.257], ["H", 1.0, 0.3333, 0.257], ["O", 0.474, 0.484, 0.8059], ["O", 0.6241, 0.9905, 0.8177], ["Nd", 0.1152, 0.1608, 0.665], ["O", 0.4855, 0.3791, 0.8762], ["Nd", 0.902, 0.5145, 0.732], ["O", 0.9064, 0.2256, 0.842], ["Nd", 0.3429, 0.5909, 0.854], ["O", 0.1308, 0.1055, 0.7917], ["O", 0.2926, 0.3432, 0.7521], ["O", 0.906, 0.1808, 0.7765], ["O", 0.7689, 0.7203, 0.7776], ["Nd", 0.7015, 0.5068, 0.799], ["O", 0.4177, 0.8015, 0.6872], ["O", 0.3373, 0.1804, 0.9618], ["Nd", 0.6982, 0.6073, 0.8727], ["Nd", 0.1236, 0.6544, 0.7958], ["O", 0.7986, 0.5007, 0.6885], ["Nd", 0.3282, 0.2203, 0.818], ["O", 0.1609, 0.4998, 0.7587], ["Nd", 0.8046, 0.2888, 0.6669], ["O", 0.9251, 0.7749, 0.7202], ["O", 0.8592, 0.6796, 0.8351], ["Hf", 0.3334, 0.5032, 0.7803], ["O", 0.2025, 0.3926, 0.6946], ["O", 0.003, 0.1258, 0.7258], ["O", 0.9238, 0.321, 0.7185], ["Nd", 0.5839, 0.4452, 0.6636], ["O", 0.9784, 0.9569, 0.6396], ["O", 0.1779, 0.2015, 0.9098], ["Hf", 0.5111, 0.6906, 0.9362], ["O", 0.5113, 0.2403, 0.7909], ["Hf", 0.265, 0.8585, 0.8591], ["Nd", 0.4862, 0.8655, 0.731], ["Hf", 0.539, 0.2272, 0.8728], ["O", 0.6445, 0.1306, 0.7508], ["O", 0.8448, 0.6804, 0.9615], ["Nd", 0.707, 0.2011, 0.7996], ["O", 0.3244, 0.1791, 0.6405], ["Nd", 0.4082, 0.3544, 0.9249], ["Nd", 0.9216, 0.4387, 0.8595], ["O", 0.6106, 0.6649, 0.6839], ["Nd", 0.838, 0.9106, 0.9303], ["O", 0.87, 0.0923, 0.9], ["O", 0.4209, 0.8247, 0.8644], ["Hf", 0.126, 0.3356, 0.7321], ["O", 0.1946, 0.8303, 0.9592], ["O", 0.3526, 0.9736, 0.7281], ["Nd", 0.9626, 0.7384, 0.6635], ["Nd", 0.6732, 0.6613, 0.7294], ["Hf", 0.8244, 0.5148, 0.9428], ["O", 0.846, 0.517, 0.9014], ["O", 0.7304, 0.9128, 0.7476], ["Nd", 0.2219, 0.5772, 0.6651], ["O", 0.0881, 0.4127, 0.8859], ["O", 0.4103, 0.6734, 0.6342], ["O", 0.8975, 0.4702, 0.7931], ["Nd", 0.9595, 0.9329, 0.7632], ["O", 0.4532, 0.1612, 0.9124], ["O", 0.3909, 0.0756, 0.8511], ["Nd", 0.6207, 0.7955, 0.7992], ["O", 0.1498, 0.6451, 0.8472], ["O", 0.6938, 0.0368, 0.6977], ["O", 0.6562, 0.3157, 0.637], ["O", 0.0222, 0.9971, 0.9612], ["Nd", 0.6735, 0.9627, 0.8653], ["O", 0.6755, 0.457, 0.7474], ["Nd", 0.2012, 0.0024, 0.9303], ["O", 0.1834, 0.3583, 0.6379], ["O", 0.6884, 0.3581, 0.8431], ["O", 0.1574, 0.9788, 0.6899], ["Nd", 0.6296, 0.1012, 0.932], ["Hf", 0.1446, 0.8477, 0.7212], ["O", 0.11, 0.6769, 0.7023], ["O", 0.3564, 0.583, 0.9077], ["O", 0.4707, 0.5134, 0.9622], ["Hf", 0.972, 0.888, 0.8417], ["O", 0.1433, 0.8836, 0.8296], ["Hf", 0.0125, 0.1831, 0.8117], ["O", 0.679, 0.1736, 0.8858], ["O", 0.8479, 0.1455, 0.6392], ["O", 0.3482, 0.6848, 0.9609], ["O", 0.67, 0.3407, 0.9595], ["O", 0.1807, 0.8218, 0.6401], ["Nd", 0.1853, 0.6406, 0.9254], ["O", 0.5257, 0.9934, 0.6372], ["O", 0.5957, 0.8829, 0.9153], ["O", 0.194, 0.3689, 0.8142], ["Nd", 0.3767, 0.0262, 0.6669], ["O", 0.8056, 0.1375, 0.9601], ["O", 0.1922, 0.8278, 0.8979], ["Nd", 0.4785, 0.2237, 0.7407], ["O", 0.0962, 0.794, 0.7625], ["O", 0.3497, 0.6678, 0.8051], ["Hf", 0.0484, 0.2158, 0.8829], ["O", 0.7685, 0.6288, 0.635], ["O", 0.511, 0.2467, 0.6928], ["Hf", 0.8076, 0.1139, 0.7336], ["O", 0.4825, 0.6618, 0.7555], ["O", 0.6607, 0.8233, 0.9648], ["O", 0.9957, 0.4967, 0.6413], ["O", 0.9898, 0.51, 0.9589], ["O", 0.5956, 0.7231, 0.8487], ["O", 0.6476, 0.6414, 0.9179], ["Nd", 0.6133, 0.8589, 0.6594], ["O", 0.873, 0.9537, 0.8153], ["O", 0.8919, 0.8568, 0.8808], ["O", 0.0921, 0.1234, 0.8496]]}, "structure_after_r2scan": {"lattice_angstrom": [[9.567, 5.524, 0.0], [-9.567, 5.524, 0.0], [0.0, 0.0, 46.886]], "sites_fractional": [["Ga", 0.0005, 0.4964, 0.6015], ["Ga", 0.1698, 0.8298, 0.6018], ["Ga", 0.998, 0.9918, 0.6012], ["Ga", 0.165, 0.3329, 0.5999], ["Ga", 0.3429, 0.6683, 0.5988], ["Ga", 0.3273, 0.1645, 0.6013], ["Ga", 0.4961, 0.4976, 0.5903], ["Ga", 0.6668, 0.8329, 0.5889], ["Ga", 0.5028, 0.0027, 0.5994], ["Ga", 0.6689, 0.3303, 0.5989], ["Ga", 0.8294, 0.6602, 0.5983], ["Ga", 0.8352, 0.1637, 0.6008], ["N", 0.1708, 0.6637, 0.5865], ["N", 0.3331, 0.0004, 0.5862], ["N", 0.1621, 0.1627, 0.5859], ["N", 0.3311, 0.4982, 0.5833], ["N", 0.5017, 0.8366, 0.5832], ["N", 0.4984, 0.3303, 0.5854], ["N", 0.6647, 0.6643, 0.5826], ["N", 0.8365, 0.998, 0.5847], ["N", 0.6696, 0.1653, 0.5848], ["N", 0.835, 0.4973, 0.585], ["N", 0.0002, 0.8275, 0.5859], ["N", 0.9986, 0.3311, 0.5853], ["Ga", 0.1659, 0.6661, 0.5446], ["Ga", 0.3324, 0.9996, 0.5445], ["Ga", 0.1662, 0.1663, 0.5444], ["Ga", 0.3302, 0.4994, 0.5421], ["Ga", 0.4976, 0.8342, 0.5419], ["Ga", 0.4995, 0.3297, 0.5429], ["Ga", 0.6682, 0.666, 0.5408], ["Ga", 0.8375, 0.0037, 0.5427], ["Ga", 0.6675, 0.1662, 0.5438], ["Ga", 0.8346, 0.4992, 0.5438], ["Ga", 0.0013, 0.8334, 0.5443], ["Ga", 0.9996, 0.3337, 0.5442], ["N", 0.0, 0.5, 0.5294], ["N", 0.1667, 0.8333, 0.5294], ["N", 0.0, 0.0, 0.5294], ["N", 0.1667, 0.3333, 0.5294], ["N", 0.3333, 0.6667, 0.5294], ["N", 0.3333, 0.1667, 0.5294], ["N", 0.5, 0.5, 0.5294], ["N", 0.6667, 0.8333, 0.5294], ["N", 0.5, 0.0, 0.5294], ["N", 0.6667, 0.3333, 0.5294], ["N", 0.8333, 0.6667, 0.5294], ["N", 0.8333, 0.1667, 0.5294], ["Ga", 0.0, 0.5, 0.4876], ["Ga", 0.1667, 0.8333, 0.4876], ["Ga", 0.0, 0.0, 0.4876], ["Ga", 0.1667, 0.3333, 0.4876], ["Ga", 0.3333, 0.6667, 0.4876], ["Ga", 0.3333, 0.1667, 0.4876], ["Ga", 0.5, 0.5, 0.4876], ["Ga", 0.6667, 0.8333, 0.4876], ["Ga", 0.5, 0.0, 0.4876], ["Ga", 0.6667, 0.3333, 0.4876], ["Ga", 0.8333, 0.6667, 0.4876], ["Ga", 0.8333, 0.1667, 0.4876], ["N", 0.1667, 0.6667, 0.474], ["N", 0.3333, 1.0, 0.474], ["N", 0.1667, 0.1667, 0.474], ["N", 0.3333, 0.5, 0.474], ["N", 0.5, 0.8333, 0.474], ["N", 0.5, 0.3333, 0.474], ["N", 0.6667, 0.6667, 0.474], ["N", 0.8333, 1.0, 0.474], ["N", 0.6667, 0.1667, 0.474], ["N", 0.8333, 0.5, 0.474], ["N", 0.0, 0.8333, 0.474], ["N", 1.0, 0.3333, 0.474], ["Ga", 0.1667, 0.6667, 0.4322], ["Ga", 0.3333, 1.0, 0.4322], ["Ga", 0.1667, 0.1667, 0.4322], ["Ga", 0.3333, 0.5, 0.4322], ["Ga", 0.5, 0.8333, 0.4322], ["Ga", 0.5, 0.3333, 0.4322], ["Ga", 0.6667, 0.6667, 0.4322], ["Ga", 0.8333, 1.0, 0.4322], ["Ga", 0.6667, 0.1667, 0.4322], ["Ga", 0.8333, 0.5, 0.4322], ["Ga", 0.0, 0.8333, 0.4322], ["Ga", 1.0, 0.3333, 0.4322], ["N", 0.0, 0.5, 0.4186], ["N", 0.1667, 0.8333, 0.4186], ["N", 0.0, 0.0, 0.4186], ["N", 0.1667, 0.3333, 0.4186], ["N", 0.3333, 0.6667, 0.4186], ["N", 0.3333, 0.1667, 0.4186], ["N", 0.5, 0.5, 0.4186], ["N", 0.6667, 0.8333, 0.4186], ["N", 0.5, 0.0, 0.4186], ["N", 0.6667, 0.3333, 0.4186], ["N", 0.8333, 0.6667, 0.4186], ["N", 0.8333, 0.1667, 0.4186], ["Ga", 0.0, 0.5, 0.3769], ["Ga", 0.1667, 0.8333, 0.3769], ["Ga", 0.0, 0.0, 0.3769], ["Ga", 0.1667, 0.3333, 0.3769], ["Ga", 0.3333, 0.6667, 0.3769], ["Ga", 0.3333, 0.1667, 0.3769], ["Ga", 0.5, 0.5, 0.3769], ["Ga", 0.6667, 0.8333, 0.3769], ["Ga", 0.5, 0.0, 0.3769], ["Ga", 0.6667, 0.3333, 0.3769], ["Ga", 0.8333, 0.6667, 0.3769], ["Ga", 0.8333, 0.1667, 0.3769], ["N", 0.1667, 0.6667, 0.3632], ["N", 0.3333, 1.0, 0.3632], ["N", 0.1667, 0.1667, 0.3632], ["N", 0.3333, 0.5, 0.3632], ["N", 0.5, 0.8333, 0.3632], ["N", 0.5, 0.3333, 0.3632], ["N", 0.6667, 0.6667, 0.3632], ["N", 0.8333, 1.0, 0.3632], ["N", 0.6667, 0.1667, 0.3632], ["N", 0.8333, 0.5, 0.3632], ["N", 0.0, 0.8333, 0.3632], ["N", 1.0, 0.3333, 0.3632], ["H", 0.3333, 1.0, 0.3414], ["H", 0.1667, 0.1667, 0.3414], ["H", 0.3333, 0.5, 0.3414], ["H", 0.5, 0.8333, 0.3414], ["H", 0.6667, 0.6667, 0.3414], ["H", 0.6667, 0.1667, 0.3414], ["H", 0.8333, 0.5, 0.3414], ["H", 0.0, 0.8333, 0.3414], ["H", 1.0, 0.3333, 0.3414], ["Ga", 0.0032, 0.5038, 0.9988], ["Ga", 0.1675, 0.8329, 0.9975], ["Ga", 0.001, 0.9974, 0.9988], ["Ga", 0.1667, 0.3325, 0.0067], ["Ga", 0.3337, 0.6703, 0.9999], ["Ga", 0.334, 0.1764, 0.9984], ["Ga", 0.501, 0.5052, 0.9962], ["Ga", 0.6697, 0.8347, 0.0022], ["Ga", 0.4985, 0.999, 0.0075], ["Ga", 0.666, 0.3326, 0.9997], ["Ga", 0.8335, 0.6708, 0.0001], ["Ga", 0.83, 0.1583, 0.9964], ["N", 0.167, 0.6678, 0.0136], ["N", 0.3329, 0.0054, 0.0128], ["N", 0.1648, 0.1655, 0.0146], ["N", 0.3337, 0.5021, 0.0135], ["N", 0.4997, 0.8334, 0.0153], ["N", 0.5028, 0.3395, 0.0124], ["N", 0.6649, 0.6643, 0.0141], ["N", 0.8377, 0.0017, 0.0141], ["N", 0.6681, 0.1668, 0.0135], ["N", 0.8348, 0.4997, 0.013], ["N", 0.0035, 0.8331, 0.0136], ["N", 0.9967, 0.3321, 0.0118], ["Ga", 0.1662, 0.6671, 0.0549], ["Ga", 0.3307, 0.0004, 0.0553], ["Ga", 0.1658, 0.1644, 0.056], ["Ga", 0.3357, 0.5019, 0.0555], ["Ga", 0.5002, 0.8319, 0.0566], ["Ga", 0.5006, 0.335, 0.0543], ["Ga", 0.6664, 0.6654, 0.0551], ["Ga", 0.8349, 0.0008, 0.055], ["Ga", 0.6689, 0.1686, 0.0556], ["Ga", 0.8337, 0.5007, 0.0547], ["Ga", 0.0003, 0.8332, 0.0548], ["Ga", 0.9976, 0.3332, 0.055], ["N", 0.0, 0.5, 0.069], ["N", 0.1667, 0.8333, 0.069], ["N", 0.0, 0.0, 0.069], ["N", 0.1667, 0.3333, 0.069], ["N", 0.3333, 0.6667, 0.069], ["N", 0.3333, 0.1667, 0.069], ["N", 0.5, 0.5, 0.069], ["N", 0.6667, 0.8333, 0.069], ["N", 0.5, 0.0, 0.069], ["N", 0.6667, 0.3333, 0.069], ["N", 0.8333, 0.6667, 0.069], ["N", 0.8333, 0.1667, 0.069], ["Ga", 0.0, 0.5, 0.1108], ["Ga", 0.1667, 0.8333, 0.1108], ["Ga", 0.0, 0.0, 0.1108], ["Ga", 0.1667, 0.3333, 0.1108], ["Ga", 0.3333, 0.6667, 0.1108], ["Ga", 0.3333, 0.1667, 0.1108], ["Ga", 0.5, 0.5, 0.1108], ["Ga", 0.6667, 0.8333, 0.1108], ["Ga", 0.5, 0.0, 0.1108], ["Ga", 0.6667, 0.3333, 0.1108], ["Ga", 0.8333, 0.6667, 0.1108], ["Ga", 0.8333, 0.1667, 0.1108], ["N", 0.1667, 0.6667, 0.1244], ["N", 0.3333, 1.0, 0.1244], ["N", 0.1667, 0.1667, 0.1244], ["N", 0.3333, 0.5, 0.1244], ["N", 0.5, 0.8333, 0.1244], ["N", 0.5, 0.3333, 0.1244], ["N", 0.6667, 0.6667, 0.1244], ["N", 0.8333, 1.0, 0.1244], ["N", 0.6667, 0.1667, 0.1244], ["N", 0.8333, 0.5, 0.1244], ["N", 0.0, 0.8333, 0.1244], ["N", 1.0, 0.3333, 0.1244], ["Ga", 0.1667, 0.6667, 0.1662], ["Ga", 0.3333, 1.0, 0.1662], ["Ga", 0.1667, 0.1667, 0.1662], ["Ga", 0.3333, 0.5, 0.1662], ["Ga", 0.5, 0.8333, 0.1662], ["Ga", 0.5, 0.3333, 0.1662], ["Ga", 0.6667, 0.6667, 0.1662], ["Ga", 0.8333, 1.0, 0.1662], ["Ga", 0.6667, 0.1667, 0.1662], ["Ga", 0.8333, 0.5, 0.1662], ["Ga", 0.0, 0.8333, 0.1662], ["Ga", 1.0, 0.3333, 0.1662], ["N", 0.0, 0.5, 0.1798], ["N", 0.1667, 0.8333, 0.1798], ["N", 0.0, 0.0, 0.1798], ["N", 0.1667, 0.3333, 0.1798], ["N", 0.3333, 0.6667, 0.1798], ["N", 0.3333, 0.1667, 0.1798], ["N", 0.5, 0.5, 0.1798], ["N", 0.6667, 0.8333, 0.1798], ["N", 0.5, 0.0, 0.1798], ["N", 0.6667, 0.3333, 0.1798], ["N", 0.8333, 0.6667, 0.1798], ["N", 0.8333, 0.1667, 0.1798], ["Ga", 0.0, 0.5, 0.2216], ["Ga", 0.1667, 0.8333, 0.2216], ["Ga", 0.0, 0.0, 0.2216], ["Ga", 0.1667, 0.3333, 0.2216], ["Ga", 0.3333, 0.6667, 0.2216], ["Ga", 0.3333, 0.1667, 0.2216], ["Ga", 0.5, 0.5, 0.2216], ["Ga", 0.6667, 0.8333, 0.2216], ["Ga", 0.5, 0.0, 0.2216], ["Ga", 0.6667, 0.3333, 0.2216], ["Ga", 0.8333, 0.6667, 0.2216], ["Ga", 0.8333, 0.1667, 0.2216], ["N", 0.1667, 0.6667, 0.2352], ["N", 0.3333, 1.0, 0.2352], ["N", 0.1667, 0.1667, 0.2352], ["N", 0.3333, 0.5, 0.2352], ["N", 0.5, 0.8333, 0.2352], ["N", 0.5, 0.3333, 0.2352], ["N", 0.6667, 0.6667, 0.2352], ["N", 0.8333, 1.0, 0.2352], ["N", 0.6667, 0.1667, 0.2352], ["N", 0.8333, 0.5, 0.2352], ["N", 0.0, 0.8333, 0.2352], ["N", 1.0, 0.3333, 0.2352], ["H", 0.3333, 1.0, 0.257], ["H", 0.1667, 0.1667, 0.257], ["H", 0.3333, 0.5, 0.257], ["H", 0.5, 0.8333, 0.257], ["H", 0.6667, 0.6667, 0.257], ["H", 0.6667, 0.1667, 0.257], ["H", 0.8333, 0.5, 0.257], ["H", 0.0, 0.8333, 0.257], ["H", 1.0, 0.3333, 0.257], ["O", 0.4711, 0.4925, 0.8027], ["O", 0.6059, 0.9707, 0.8173], ["Nd", 0.1245, 0.1693, 0.6664], ["O", 0.4463, 0.3917, 0.8781], ["Nd", 0.9022, 0.5326, 0.7299], ["O", 0.8848, 0.2055, 0.8388], ["Nd", 0.3041, 0.5803, 0.8556], ["O", 0.1212, 0.1085, 0.7858], ["O", 0.2859, 0.3605, 0.7503], ["O", 0.8954, 0.1894, 0.7731], ["O", 0.7581, 0.7182, 0.7753], ["Nd", 0.6911, 0.5022, 0.7992], ["O", 0.408, 0.8002, 0.69], ["O", 0.314, 0.2046, 0.9614], ["Nd", 0.6651, 0.6037, 0.8727], ["Nd", 0.1003, 0.6391, 0.799], ["O", 0.8033, 0.5146, 0.6869], ["Nd", 0.3135, 0.2287, 0.8136], ["O", 0.1398, 0.5, 0.7598], ["Nd", 0.8097, 0.298, 0.6664], ["O", 0.9199, 0.7836, 0.7197], ["O", 0.7954, 0.6968, 0.8328], ["Hf", 0.3196, 0.5114, 0.78], ["O", 0.1868, 0.4073, 0.6942], ["O", 0.993, 0.1344, 0.7224], ["O", 0.9083, 0.3301, 0.717], ["Nd", 0.6016, 0.4625, 0.6651], ["O", 0.9855, 0.9718, 0.64], ["O", 0.124, 0.1662, 0.9089], ["Hf", 0.5121, 0.7093, 0.9354], ["O", 0.516, 0.2473, 0.7924], ["Hf", 0.2321, 0.8566, 0.8594], ["Nd", 0.4837, 0.8742, 0.7338], ["Hf", 0.5014, 0.2347, 0.8723], ["O", 0.631, 0.1229, 0.7514], ["O", 0.8291, 0.662, 0.9612], ["Nd", 0.6945, 0.1819, 0.7993], ["O", 0.3182, 0.1724, 0.6403], ["Nd", 0.3438, 0.3576, 0.9219], ["Nd", 0.89, 0.4133, 0.8586], ["O", 0.6172, 0.6744, 0.6838], ["Nd", 0.8337, 0.9516, 0.9301], ["O", 0.8303, 0.1188, 0.8996], ["O", 0.3855, 0.8221, 0.8661], ["Hf", 0.1141, 0.3441, 0.7316], ["O", 0.195, 0.8408, 0.9593], ["O", 0.3445, 0.9783, 0.7312], ["Nd", 0.9631, 0.7627, 0.6655], ["Nd", 0.6525, 0.6565, 0.731], ["Hf", 0.8292, 0.5058, 0.9434], ["O", 0.8363, 0.4984, 0.9025], ["O", 0.7232, 0.9156, 0.7417], ["Nd", 0.2154, 0.5899, 0.6656], ["O", 0.0873, 0.3868, 0.8783], ["O", 0.4049, 0.6782, 0.6353], ["O", 0.8776, 0.4489, 0.8075], ["Nd", 0.934, 0.9349, 0.7593], ["O", 0.4384, 0.1777, 0.9128], ["O", 0.3481, 0.0815, 0.8504], ["Nd", 0.612, 0.7717, 0.8033], ["O", 0.117, 0.6349, 0.8513], ["O", 0.6768, 0.0557, 0.6958], ["O", 0.6572, 0.3213, 0.6374], ["O", 0.0104, 0.9872, 0.9606], ["Nd", 0.6306, 0.947, 0.866], ["O", 0.6778, 0.4604, 0.7472], ["Nd", 0.197, 0.0144, 0.9311], ["O", 0.1851, 0.3568, 0.6378], ["O", 0.6623, 0.3975, 0.8492], ["O", 0.1564, 0.9834, 0.6904], ["Nd", 0.6498, 0.1372, 0.9257], ["Hf", 0.1404, 0.8507, 0.7225], ["O", 0.1042, 0.6901, 0.6995], ["O", 0.3423, 0.584, 0.9094], ["O", 0.4769, 0.5215, 0.9581], ["Hf", 0.9497, 0.8944, 0.838], ["O", 0.1015, 0.8505, 0.8276], ["Hf", 0.0045, 0.1853, 0.8075], ["O", 0.6406, 0.1699, 0.8771], ["O", 0.8349, 0.1438, 0.6391], ["O", 0.3459, 0.6925, 0.9618], ["O", 0.6835, 0.328, 0.9602], ["O", 0.1716, 0.8197, 0.6408], ["Nd", 0.194, 0.6733, 0.9268], ["O", 0.5092, 0.9903, 0.6377], ["O", 0.5605, 0.9035, 0.9184], ["O", 0.1887, 0.3668, 0.8121], ["Nd", 0.3771, 0.0381, 0.6688], ["O", 0.8076, 0.1316, 0.9586], ["O", 0.1657, 0.8381, 0.8986], ["Nd", 0.4902, 0.2256, 0.7412], ["O", 0.0691, 0.7464, 0.7599], ["O", 0.3205, 0.6593, 0.8071], ["Hf", 0.0082, 0.1827, 0.8776], ["O", 0.7761, 0.6427, 0.6351], ["O", 0.5014, 0.2561, 0.6931], ["Hf", 0.7985, 0.1221, 0.7306], ["O", 0.4755, 0.679, 0.7576], ["O", 0.661, 0.8299, 0.9645], ["O", 0.9972, 0.4891, 0.6408], ["O", 0.0056, 0.5197, 0.9584], ["O", 0.555, 0.7115, 0.8515], ["O", 0.67, 0.7166, 0.9134], ["Nd", 0.5962, 0.8619, 0.6624], ["O", 0.8643, 0.9593, 0.8084], ["O", 0.8836, 0.9191, 0.8761], ["O", 0.0873, 0.1233, 0.8434]]}, "definitions": "The barrier for holes is the channel's valence edge less the insulator's, and that for electrons is the insulator's conduction edge less the channel's. By our own rule, the glass's valence edge passes over one filled level for every 20 anions, which in oxides usually puts it 0.2 to 0.7 eV under the highest, and with nitrogen can put it further. Its conduction edge passes over up to as many empty levels that are spread over fewer than ten atoms.", "run_times": ["r²SCAN and HSE06 on the channel's crystal in our DFT code (4 atoms): 11 s on 16 vCPUs (Intel Xeon).", "melt, quench and vibrations of the glass with PET-MAD, 6 runs (98 atoms): 1,223 to 2,092 s each on 4 vCPUs (AMD EPYC, Intel Xeon).", "r²SCAN relaxation of the glass in our DFT code, 6 runs (98 atoms): 242 to 1,511 s each on 16 vCPUs (Intel Xeon).", "levels of the glass in our DFT code, once with HSE06 and twice with dielectric-dependent PBE0, 6 runs (98 atoms): 516 to 1,019 s each on 16 vCPUs (Intel Xeon).", "melt and quench of the insulator on the channel with PET-MAD, 10 runs (275 atoms): 570 to 1,276 s each on 16 vCPUs (AMD EPYC, Intel Xeon).", "r²SCAN relaxation of the stack in our DFT code, 10 runs (365 atoms): 674 to 1,473 s each on 16 vCPUs (Intel Xeon)."]}